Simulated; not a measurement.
{"formula": "NH4SbCl6", "space_group": "C2/c", "property": "orbital make-up of the electronic states", "method": {"name": "r²SCAN+rVV10, with Löwdin's projections of the states", "program": "our DFT code", "known_error": "In our tests on 61 crystals, our DFT code and VASP agreed within 0.05 eV on a centre and 1 point on a share nine times in ten, but another choice of orbitals often changes a share by 10 to 60% of itself, and typically moves a centre by 0.1 eV, or by 0.3 for an early metal's d and 0.7 for a metal's p."}, "notes": ["Our DFT code projects the states on free atoms' orbitals, made orthogonal by Löwdin's method, and our own script averages over energy, so counts and shares are approximate.", "A shell's centre is the mean energy of the middle 80% of its filled states, over all its element's atoms, and its marks are the means around their 10% and 90% points. Its count includes its share of the bonds, so a formally empty shell has one too.", "What a shell has below the lowest energy that is counted, as in the 2s bands of N, O and F, is left out, so its count can be short.", "Energies are from the valence-band top, and states are counted down to −12 eV, or −17 for Sb 5s. A shell may have gaps between its marks, so its centre is a mean and needn't be a level. Weight in a distant band can pull a mark far out, and the centre too.", "The shares of the highest filled and the lowest empty state are means over any states that are degenerate with them. Those within 0.3 eV can differ, since a flatter band nearby can outweigh that state.", "The rest of the states lies in shells that aren't named, such as most elements' outer s, or in no orbital, as between the atoms.", "These states are calculated without spin–orbit coupling, which would split Sb 5p.", "The remaining notes are on the crystal's structure and ground state.", "In a crystal of molecules, the gap in r²SCAN+rVV10 was typically 35 to 45% narrower than by G₀W₀ in our tests."], "values": {"filled_shells": {"N 2p": {"electrons_per_atom": 4.2, "centre_eV": -7.42, "lower_mark_eV": -7.5, "upper_mark_eV": -7.2}, "H 1s": {"electrons_per_atom": 0.4, "centre_eV": -7.42, "lower_mark_eV": -7.6, "upper_mark_eV": -6.8}, "Sb 5s": {"electrons_per_atom": 1.3, "centre_eV": -10.13, "lower_mark_eV": -15.3, "upper_mark_eV": -7.7}, "Sb 5p": {"electrons_per_atom": 1.4, "centre_eV": -3.95, "lower_mark_eV": -4.1, "upper_mark_eV": -3.5}, "Cl 3p": {"electrons_per_atom": 5.4, "centre_eV": -1.38, "lower_mark_eV": -3.7, "upper_mark_eV": -0.3}}, "shares_within_0.3_eV_of_the_valence_band_top_percent": {"Cl 3p": 99}, "shares_within_0.3_eV_of_the_conduction_band_bottom_percent": {"Cl 3p": 62, "Sb 5s": 34, "the rest": 4}, "shares_of_the_highest_filled_state_percent": {"Cl 3p": 100}, "shares_of_the_lowest_empty_state_percent": {"Cl 3p": 59, "Sb 5s": 35, "H 1s": 1, "the rest": 5}}, "structure": {"cell": {"a": 11.952, "b": 6.213, "c": 11.878, "beta": 99.92}, "sites": [["N", "4e", 0, 0.0964, 0.25], ["H", "8f", 0.0261, 0.0007, 0.3198], ["H", "8f", 0.0663, 0.1911, 0.2347], ["Sb", "4c", 0.25, 0.25, 0], ["Cl", "8f", 0.0785, 0.3907, 0.8902], ["Cl", "8f", 0.1475, 0.0651, 0.5345], ["Cl", "8f", 0.2052, 0.4135, 0.1695]], "relaxed_in": "r²SCAN+rVV10", "starting_structure": "a measured one from the Crystallography Open Database"}, "ground_state": {"method": "r²SCAN+rVV10", "program": "our DFT code", "energy_above_hull_meV_per_atom": 0, "magnetic_order": "none"}, "run_times": {"this_property": ["Our DFT code, r²SCAN+rVV10 single point with density of states (24 atoms, 75 k-points, 500-point k-mesh for the density of states): 39 s on 16 vCPUs (AMD EPYC)."]}}